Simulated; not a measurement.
{"title": "Te in place of Si, by its depth in H-covered Si(001)-2×1, strained by −1.5% in its plane", "sort": "surface segregation", "process": "epitaxy on Si from the vapour, or its doping, pretreatment or contamination", "equation": "Te (deep) + Si (shallow) → Te (shallow) + Si (deep)", "surface": "H-covered Si(001)-2×1, strained by −1.5% in its plane: rows of dimers, eight to a cell. Each dangling bond bears H.", "series": [{"series": "surface segregation, as the dopant changes (crystal: Si; face: (001)-2×1; cover: H; strain: strained by −1.5% in its plane)", "what_changes": "the dopant", "here": "Te"}, {"series": "surface segregation, as the strain changes (dopant: Te; crystal: Si; face: (001)-2×1; cover: H)", "what_changes": "the strain", "here": "strained by −1.5% in its plane"}, {"series": "surface segregation, as the cover changes (dopant: Te; crystal: Si; face: (001)-2×1; strain: strained by −1.5% in its plane)", "what_changes": "the cover", "here": "H"}], "method": {"slab": "The slab has 14 atomic layers, and was built, before its strain, at the bulk's r²SCAN+rVV10 lattice constants. Its lowest two layers are held, as is the underside's ending of H. The top's reconstruction and cover were chosen, and weren't tested against others. The dopant was relaxed from the lattice's sites, and from those with four neighbours in the lattice also with one bond stretched. No other form, such as an interstitial, was searched for. For this record DFT relaxed all but the 64 held atoms of the slab's 272 (Si₂₂₃H₄₈Te), in a periodic cell of 15.14 by 15.14 Å at 90° (2.29 nm²) that is 32.5 Å high.", "dft": "Plane-wave PAW DFT in our DFT code, with a cutoff of 510 eV (around which the plane waves fade out), the single k-point (0.25, 0.25), Gaussian smearing of 0.02 eV and a dipole correction. Each gas is one molecule in a box, at the same cutoff. Structures were converged on r²SCAN+rVV10's own forces, to 0.03 eV/Å unless a doubt says otherwise, by our optimiser, in which a learned potential only chooses the next point. Each energy is then a single point with a search for lower electronic states, magnetic ones included. The values in HSE06-D3(BJ), rev-vdW-DF2 and RPBE are such single points on r²SCAN+rVV10's structures, and not those methods' own minima or saddles. RPBE has no dispersion term, so can put a state that dispersion binds, as it does a large adsorbed molecule, far too high.", "search": "Each slab was relaxed by DFT from the built lattice, with no search for rebuilt forms, so a lower form may exist."}, "known_errors": ["This sort of step missed our check against measurements. Against 6 measured segregation enthalpies on Si(001) and Ge(001), r²SCAN+rVV10 was off by 0.29 eV on average (53% of their mean size), and too low in 4. On the same structures the error was 0.30 eV (53%) in HSE06-D3(BJ), 0.26 eV (47%) in rev-vdW-DF2, 0.28 eV (51%) in RPBE. Of 9 differences over 0.3 eV between those cases, r²SCAN+rVV10 had the right sign in 8, and was off by 0.39 eV (72%) on average. The references are all one laboratory's, from growth that may not have reached equilibrium, and no compound was checked.", "On our structures, mostly of non-metals, VASP's single points repeated 133 of r²SCAN+rVV10's barriers to 0.008 eV on average (1% of their mean size), and 159 reaction energies to 0.012 eV (1%). A finer k-mesh moved such values by under 0.01 eV on average (under 1%), and by 0.17 eV at most.", "Segregation energies can depend more on the k-mesh than that average, where the dopant gives a carrier. A dopant can also give its carrier to the surface's own states, and its energy then needn't have levelled off by the deep reference's layer.", "Energies are electronic ones, extrapolated to no smearing, with no zero-point, thermal or entropy terms and no spin–orbit coupling. They hold for this slab and coverage, and the slab's size wasn't varied for this case."], "doubts": ["Some of these results are doubtful; see the notes after them."], "values": [{"quantity": "segregation energy to the top atomic layer", "definition": "The neutral slab's energy with the Te atom there, less that with it in the ninth atomic layer, so it's negative where the shallower site is favoured. There is one Te atom to 229 Å² of the face, so neither state is the dilute bulk's. In a covered site the Te atom starts bonded to that site's H.", "eV": {"r²SCAN+rVV10": -0.87, "HSE06-D3(BJ)": -0.97, "rev-vdW-DF2": -0.78, "RPBE": -0.78}, "agreement": "The slab's 3 methods with dispersion agree on the sign, and span 0.19 eV, or 22% of r²SCAN+rVV10's value. RPBE, without dispersion, has the same sign as r²SCAN+rVV10."}, {"quantity": "segregation energy to the second atomic layer", "definition": "As for the value before, at this site.", "eV": {"r²SCAN+rVV10": -0.34, "HSE06-D3(BJ)": -0.35, "rev-vdW-DF2": -0.31, "RPBE": -0.3}, "agreement": "The slab's 3 methods with dispersion agree on the sign, and span 0.04 eV, or 12% of r²SCAN+rVV10's value. RPBE, without dispersion, has the same sign as r²SCAN+rVV10."}, {"quantity": "segregation energy to the third atomic layer (between the dimer rows)", "definition": "As for the value before, at this site.", "eV": {"r²SCAN+rVV10": 0.05, "HSE06-D3(BJ)": 0.07, "rev-vdW-DF2": 0.03, "RPBE": 0.02}, "agreement": "The slab's 3 methods with dispersion agree on the sign, and span 0.04 eV."}, {"quantity": "segregation energy to the third atomic layer (under a dimer row)", "definition": "As for the value before, at this site.", "eV": {"r²SCAN+rVV10": -0.33, "HSE06-D3(BJ)": -0.53, "rev-vdW-DF2": -0.35, "RPBE": -0.31}, "agreement": "The slab's 3 methods with dispersion agree on the sign, and span 0.20 eV, or 61% of r²SCAN+rVV10's value. RPBE, without dispersion, has the same sign as r²SCAN+rVV10."}, {"quantity": "segregation energy to the fourth atomic layer (between the dimer rows)", "definition": "As for the value before, at this site.", "eV": {"r²SCAN+rVV10": -0.06, "HSE06-D3(BJ)": -0.04, "rev-vdW-DF2": -0.07, "RPBE": -0.07}, "agreement": "The slab's 3 methods with dispersion agree on the sign, and span 0.03 eV. RPBE, without dispersion, has the same sign as r²SCAN+rVV10."}, {"quantity": "segregation energy to the fourth atomic layer (under a dimer row)", "definition": "As for the value before, at this site.", "eV": {"r²SCAN+rVV10": 0.22, "HSE06-D3(BJ)": 0.2, "rev-vdW-DF2": 0.21, "RPBE": 0.2}, "agreement": "The slab's 3 methods with dispersion agree on the sign, and span 0.02 eV, or 9% of r²SCAN+rVV10's value. RPBE, without dispersion, has the same sign as r²SCAN+rVV10."}, {"quantity": "segregation energy to the sixth atomic layer", "definition": "As for the value before, at this site.", "eV": {"r²SCAN+rVV10": 0.02, "HSE06-D3(BJ)": 0.01, "rev-vdW-DF2": 0.01, "RPBE": 0.01}, "agreement": "The slab's 3 methods with dispersion agree on the sign, and span 0.01 eV."}, {"quantity": "segregation energy to the top atomic layer, with that site's H gone to the gas as ½ H₂", "definition": "The energy of the slab with a bare Te atom in its top layer and of half a H₂ molecule, less that of the wholly covered slab with the Te atom in the ninth atomic layer.", "eV": {"r²SCAN+rVV10": -1.63, "HSE06-D3(BJ)": -1.61, "rev-vdW-DF2": -1.55, "RPBE": -1.63}, "agreement": "The slab's 3 methods with dispersion agree on the sign, and span 0.08 eV, or 5% of r²SCAN+rVV10's value. RPBE, without dispersion, has the same sign as r²SCAN+rVV10."}], "notes": ["HSE06-D3(BJ)'s values are less sure, since the program warned of the state “Te in the fourth atomic layer (under a dimer row)”, the state “Te in the sixth atomic layer”, the state “Te in the ninth atomic layer” and the state “Te in the top atomic layer, without that site's H” (gap may close).", "In HSE06-D3(BJ) the atoms' moments differ much from r²SCAN+rVV10's in the state “Te in the top atomic layer, without that site's H”."], "states": {"about": "All of these are r²SCAN+rVV10's, unless a key names another method. An atom's number is its place in the cell, and a bonded neighbour is any atom within about 1.3 times the sum of the covalent radii, which at a saddle can be a mere contact. Bader's charges are left out where their basins were doubtful, and on a slab with covalent bonds between like atoms, where their signs can mislead. Löwdin's are on another scale, and are too positive by the electrons that their orbitals miss, as their mean shows. A slab's gap and edges are those of the whole thin slab at its k-points, surface states and underside included, so they aren't the material's own. Those points omit Γ, so they can overstate even the slab's gap, and serve only to compare states. Where a molecule has no bound empty level, its LUMO is a state of its box. The dipole is the whole cell's, and is positive where its positive end is on top.", "each": [{"state": "Te in the top atomic layer", "formula": "Si₂₂₃H₄₈Te", "forms_relaxed_by_dft": 1, "bonded_neighbours_Å": {"Te11": "H271 1.86, Si23 2.60, Si12 2.62, Si27 2.84"}, "loewdin_charges_e": {"Te11": 0.43, "mean of all atoms": 0.04}, "gap_eV": {"r²SCAN+rVV10": 1.03, "HSE06-D3(BJ)": 1.39}, "band_edges_from_the_vacuum_eV": {"r²SCAN+rVV10": {"highest_filled": -4.72, "lowest_empty": -3.7}, "HSE06-D3(BJ)": {"highest_filled": -4.89, "lowest_empty": -3.5}}, "dipole_e_Å": 0.25, "positions_Å": "Te11 8.33 7.31 25.29; Si12 10.87 7.56 24.70; Si23 7.69 5.57 23.47; Si27 7.64 9.40 23.50; H271 9.06 5.78 26.04"}, {"state": "Te in the second atomic layer", "formula": "Si₂₂₃H₄₈Te", "forms_relaxed_by_dft": 2, "bonded_neighbours_Å": {"Te23": "Si11 2.65, Si7 2.65, Si39 2.71, Si38 2.76"}, "loewdin_charges_e": {"Te23": 0.32, "mean of all atoms": 0.04}, "gap_eV": {"r²SCAN+rVV10": 0.37, "HSE06-D3(BJ)": 0.55}, "band_edges_from_the_vacuum_eV": {"r²SCAN+rVV10": {"highest_filled": -3.99, "lowest_empty": -3.62}, "HSE06-D3(BJ)": {"highest_filled": -3.99, "lowest_empty": -3.44}}, "dipole_e_Å": 0.36, "positions_Å": "Si7 8.56 3.49 24.97; Si11 8.56 7.87 24.97; Te23 7.46 5.68 23.95; Si38 5.50 5.68 22.00; Si39 9.45 5.68 22.10"}, {"state": "Te in the third atomic layer (between the dimer rows)", "formula": "Si₂₂₃H₄₈Te", "forms_relaxed_by_dft": 2, "bonded_neighbours_Å": {"Te38": "Si22 2.63, Si23 2.64, Si54 2.72, Si58 2.73"}, "loewdin_charges_e": {"Te38": 0.33, "mean of all atoms": 0.04}, "gap_eV": {"r²SCAN+rVV10": 0.25, "HSE06-D3(BJ)": 0.36}, "band_edges_from_the_vacuum_eV": {"r²SCAN+rVV10": {"highest_filled": -3.81, "lowest_empty": -3.56}, "HSE06-D3(BJ)": {"highest_filled": -3.74, "lowest_empty": -3.38}}, "dipole_e_Å": 0.47, "positions_Å": "Si22 3.46 5.68 23.72; Si23 7.91 5.67 23.75; Te38 5.69 5.68 22.32; Si54 5.68 3.54 20.64; Si58 5.67 7.83 20.63"}, {"state": "Te in the third atomic layer (under a dimer row)", "formula": "Si₂₂₃H₄₈Te", "forms_relaxed_by_dft": 2, "bonded_neighbours_Å": {"Te39": "Si59 2.55, Si55 2.55, Si24 2.57"}, "loewdin_charges_e": {"Te39": 0.31, "mean of all atoms": 0.04}, "gap_eV": {"r²SCAN+rVV10": 0.76, "HSE06-D3(BJ)": 1.06}, "band_edges_from_the_vacuum_eV": {"r²SCAN+rVV10": {"highest_filled": -4.65, "lowest_empty": -3.89}, "HSE06-D3(BJ)": {"highest_filled": -4.77, "lowest_empty": -3.71}}, "dipole_e_Å": 0.0, "positions_Å": "Si24 11.27 5.68 23.53; Te39 9.21 5.68 21.99; Si55 9.49 3.64 20.48; Si59 9.49 7.71 20.49"}, {"state": "Te in the fourth atomic layer (between the dimer rows)", "formula": "Si₂₂₃H₄₈Te", "forms_relaxed_by_dft": 2, "bonded_neighbours_Å": {"Te58": "Si42 2.68, Si38 2.69, Si75 2.69, Si74 2.70"}, "loewdin_charges_e": {"Te58": 0.29, "mean of all atoms": 0.04}, "gap_eV": {"r²SCAN+rVV10": 0.21, "HSE06-D3(BJ)": 0.32}, "band_edges_from_the_vacuum_eV": {"r²SCAN+rVV10": {"highest_filled": -3.81, "lowest_empty": -3.6}, "HSE06-D3(BJ)": {"highest_filled": -3.74, "lowest_empty": -3.42}}, "dipole_e_Å": 0.47, "positions_Å": "Si38 5.68 5.43 22.51; Si42 5.68 9.70 22.49; Te58 5.68 7.56 20.88; Si74 3.61 7.58 19.15; Si75 7.75 7.57 19.15"}, {"state": "Te in the fourth atomic layer (under a dimer row)", "formula": "Si₂₂₃H₄₈Te", "forms_relaxed_by_dft": 2, "bonded_neighbours_Å": {"Te59": "Si43 2.60, Si39 2.61, Si76 2.64, Si75 2.65"}, "loewdin_charges_e": {"Te59": 0.37, "mean of all atoms": 0.04}, "gap_eV": {"r²SCAN+rVV10": 0.18, "HSE06-D3(BJ)": 0.27}, "band_edges_from_the_vacuum_eV": {"r²SCAN+rVV10": {"highest_filled": -3.71, "lowest_empty": -3.53}, "HSE06-D3(BJ)": {"highest_filled": -3.61, "lowest_empty": -3.34}}, "dipole_e_Å": 0.57, "positions_Å": "Si39 9.47 5.45 22.15; Si43 9.46 9.69 22.14; Te59 9.46 7.57 20.63; Si75 7.25 7.57 19.18; Si76 11.68 7.57 19.19"}, {"state": "Te in the sixth atomic layer", "formula": "Si₂₂₃H₄₈Te", "forms_relaxed_by_dft": 2, "bonded_neighbours_Å": {"Te87": "Si102 2.62, Si71 2.64, Si75 2.65, Si103 2.69"}, "loewdin_charges_e": {"Te87": 0.34, "mean of all atoms": 0.04}, "gap_eV": {"r²SCAN+rVV10": 0.16, "HSE06-D3(BJ)": 0.26}, "band_edges_from_the_vacuum_eV": {"r²SCAN+rVV10": {"highest_filled": -3.85, "lowest_empty": -3.69}, "HSE06-D3(BJ)": {"highest_filled": -3.76, "lowest_empty": -3.49}}, "dipole_e_Å": 0.33, "positions_Å": "Si71 7.50 3.56 19.55; Si75 7.49 7.82 19.57; Te87 7.56 5.69 18.00; Si102 5.46 5.68 16.43; Si103 9.74 5.67 16.40"}, {"state": "Te in the ninth atomic layer", "formula": "Si₂₂₃H₄₈Te", "forms_relaxed_by_dft": 2, "bonded_neighbours_Å": {"Te139": "Si151 2.63, Si122 2.63, Si155 2.64, Si123 2.68"}, "loewdin_charges_e": {"Te139": 0.35, "mean of all atoms": 0.04}, "gap_eV": {"r²SCAN+rVV10": 0.2, "HSE06-D3(BJ)": 0.29}, "band_edges_from_the_vacuum_eV": {"r²SCAN+rVV10": {"highest_filled": -3.94, "lowest_empty": -3.73}, "HSE06-D3(BJ)": {"highest_filled": -3.83, "lowest_empty": -3.54}}, "dipole_e_Å": 0.15, "positions_Å": "Si122 5.46 7.58 15.40; Si123 9.74 7.56 15.49; Te139 7.61 7.58 13.88; Si151 7.58 5.45 12.32; Si155 7.56 9.70 12.31"}, {"state": "Te in the top atomic layer, without that site's H", "formula": "Si₂₂₃H₄₇Te", "forms_relaxed_by_dft": 1, "bonded_neighbours_Å": {"Te11": "Si23 2.61, Si27 2.61, Si12 2.66"}, "loewdin_charges_e": {"Te11": 0.21, "mean of all atoms": 0.04}, "gap_eV": {"r²SCAN+rVV10": 0.0, "HSE06-D3(BJ)": 0.08}, "dipole_e_Å": 0.78, "positions_Å": "Te11 8.15 7.57 25.01; Si12 10.78 7.56 24.67; Si23 7.68 5.58 23.38; Si27 7.67 9.56 23.38"}, {"state": "H₂ in the gas", "formula": "H₂", "bonded_neighbours_Å": {"H1": "H2 0.74"}, "loewdin_charges_e": {"H1": 0.04, "mean of all atoms": 0.04}, "homo_lumo_gap_eV": {"r²SCAN+rVV10": 10.91, "HSE06-D3(BJ)": 11.48}}]}, "notes_on_the_results": {"doubts": ["The slab is bonded otherwise in the state “Te in the third atomic layer (under a dimer row)” than in “Te in the ninth atomic layer” (Si23–Te39 parted), so the energy between them includes that rebuilding."]}, "run_times": ["r²SCAN+rVV10 relaxation in our DFT code, with the learned potential PET-MAD choosing the steps, 15 runs (272 atoms): 139 to 626 s each on 16 vCPUs (AMD EPYC, Intel Xeon).", "r²SCAN+rVV10 single point in our DFT code, with a search for lower electronic states, 14 runs (271 to 272 atoms): 275 to 1,553 s each on 16 vCPUs (AMD EPYC, AMD EPYC 9755, Intel Xeon, Intel Xeon 6975P-C).", "a run of our DFT code that needed more memory, 11 runs (271 to 272 atoms): 336 to 1,122 s each on 16 vCPUs (AMD EPYC, AMD EPYC 9755, Intel Xeon).", "r²SCAN+rVV10 single point in our DFT code, with a search for lower electronic states, 2 runs (272 atoms): 462 to 711 s each on 32 vCPUs (AMD EPYC 9755, Intel Xeon).", "r²SCAN+rVV10 relaxation in our DFT code, with the learned potential PET-MAD choosing the steps (271 atoms): 720 s on 32 vCPUs (Intel Xeon).", "r²SCAN+rVV10 relaxation of a molecule in our DFT code, with the learned potential PET-MAD choosing the steps (2 atoms): 15 s on 8 vCPUs (AMD EPYC).", "r²SCAN+rVV10 single point of a molecule in our DFT code, with a search for lower electronic states (2 atoms): 18 s on 8 vCPUs (AMD EPYC).", "rev-vdW-DF2 single point in our DFT code, with a search for lower electronic states, 9 runs (271 to 272 atoms): 130 to 596 s each on 16 vCPUs (AMD EPYC, Intel Xeon).", "RPBE single point in our DFT code, with a search for lower electronic states, 9 runs (271 to 272 atoms): 140 to 952 s each on 16 vCPUs (AMD EPYC, Intel Xeon).", "HSE06-D3(BJ) single point in our DFT code, with a search for lower electronic states, 3 runs (271 to 272 atoms): 1,277 to 1,605 s each on 32 vCPUs (AMD EPYC, Intel Xeon).", "HSE06-D3(BJ) single point in our DFT code, with a search for lower electronic states, 6 runs (272 atoms): 34 to 50 s each on one H100.", "rev-vdW-DF2 single point of a molecule in our DFT code, with a search for lower electronic states (2 atoms): 9 s on 8 vCPUs (AMD EPYC).", "RPBE single point of a molecule in our DFT code, with a search for lower electronic states (2 atoms): 6 s on 8 vCPUs (AMD EPYC).", "HSE06-D3(BJ) single point of a molecule in our DFT code, with a search for lower electronic states (2 atoms): 9 s on 8 vCPUs (AMD EPYC).", "ωB97M-V single point of a molecule in our DFT code, with a search for lower electronic states (2 atoms): 22 s on 8 vCPUs (AMD EPYC)."]}